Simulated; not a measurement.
{"formula": "Fe2SeS", "space_group": "P4mm", "property": "a calculation that gave no result", "of": {"calculation": "the electrons' response", "settings": {"functional": "hse06"}}, "method": {"name": "the electrons' response in HSE06, for the crystal as relaxed in r²SCAN+rVV10", "program": "dft"}, "notes": ["The remaining notes are on the crystal's structure and ground state.", "In square sheets of Fe in tetrahedra, r²SCAN gives moments that are too large, and often a gap. Real crystals with such sheets are mostly metals, with smaller moments or, as in FeSe and LiFeAs, no magnetic order.", "r²SCAN+rVV10 can choose the wrong magnetic order, or give one to a crystal that really has none."], "caution": "The crystal's structure or ground state is in some doubt; see the notes after the results.", "structure": {"cell": {"a": 3.865, "c": 5.262}, "sites": [["Fe", "2c", 0.5, 0, 0], ["Se", "1a", 0, 0, 0.277], ["S", "1b", 0.5, 0.5, 0.7658]], "relaxed_in": "r²SCAN+rVV10", "starting_structure": "a calculated one from the Open Quantum Materials Database"}, "ground_state": {"method": "r²SCAN+rVV10", "program": "dft", "energy_above_hull_meV_per_atom": 0, "magnetic_order": "antiferromagnetic"}, "notes_on_the_results": {"notes": ["The electrons, or their response, did not reach self-consistency.", "The remaining notes are on the crystal's structure and ground state.", "In its magnetic order, a distortion strains the crystal by up to 2.3%, which is averaged out in the structure that is given."]}, "run_times": {"this_calculation": ["HSE06 single point (8 atoms, 48 k-points, spin-polarised): 20 s on 16 vCPUs (AMD EPYC).", "HSE06 DFPT permittivity and Born charges with their ground state, stopped by an error, 2 runs (8 atoms, 48 k-points, spin-polarised): 13 to 15 min each on 32 vCPUs.", "Together these used 15 vCPU-hours."]}}